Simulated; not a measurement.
{"formula": "Mg4NiPd2", "space_group": "R-3m", "property": "plasma frequency and Fermi velocity", "method": {"name": "r²SCAN", "program": "The DFT code and BoltzTraP2 26.3.1", "known_error": "In our tests on 28 metals, its plasma frequencies missed the measured ones by 13% in the median and were mostly too high, most of all in the magnets Fe and FeSn, at 1.7 and 2.6 times the measured."}, "notes": ["BoltzTraP2 interpolated the bands from 512 irreducible k-points. The sums over the Fermi surface are at 300 K, without spin–orbit coupling. The plasma frequency is Drude's, unscreened. All electrons are taken to have one mean free path λ, which isn't calculated. Correlations that make electrons heavier are left out."], "values": {"plasma_frequency_eV": 5.47, "rms_fermi_velocity_1e5_m_per_s": 6.68, "resistivity_times_mean_free_path_1e-16_ohm_m2": 11.7, "lowest_plasma_frequency_eV": 5.36, "highest_plasma_frequency_eV": 5.52, "resistivity_times_mean_free_path_along_best_axis_1e-16_ohm_m2": 11.4, "resistivity_times_mean_free_path_along_worst_axis_1e-16_ohm_m2": 12.4}, "structure": {"cell": {"a": 4.425, "c": 21.197}, "sites": [["Mg", "6c", 0, 0, 0.1269], ["Mg", "6c", 0, 0, 0.3795], ["Ni", "3a", 0, 0, 0], ["Pd", "6c", 0, 0, 0.2559]], "relaxed_in": "r²SCAN", "starting_structure": "a calculated one from the Alexandria database"}, "ground_state": {"method": "r²SCAN", "program": "dft", "energy_above_hull_meV_per_atom": 83, "magnetic_order": "none"}, "notes_on_the_results": {"notes": ["The plasma frequency is 5.52 eV in the ab plane and 5.36 along c, with a root mean square of 5.47. On their own k-mesh, these sums have 0.44 states per eV and atom at the Fermi level.", "The resistivity times λ is 11.4 × 10⁻¹⁶ Ω m² in the ab plane and 12.4 along c, with a harmonic mean of 11.7."]}, "run_times": {"this_property": ["r²SCAN single point with band energies, 2 runs (7 atoms, 392 k-points): 15 s (bands at 88 k-points) and 20 s (bands at 213 k-points) on 4 vCPUs (AMD EPYC).", "r²SCAN single point with band energies, 3 runs (7 atoms, 392 k-points): from 9 s to 11 s (both of those: bands at 320 k-points) on 16 vCPUs (AMD EPYC), summing to 30 s.", "BoltzTraP2, band interpolation and Boltzmann transport, 3 runs (7 atoms, 4 bands): from 13 s (88 irreducible k-points) to 16 s (213 irreducible k-points) on 4 vCPUs (AMD EPYC), summing to 43 s.", "Together these used 13 vCPU-minutes."]}}